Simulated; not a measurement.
{"formula": "CdSe", "space_group": "P6_3mc", "property": "the electronic permittivity and Born charges in a chosen functional, on the same structure", "method": {"name": "the electrons' response, starting from the crystal as relaxed in r²SCAN+rVV10", "program": "our DFT code", "settings": {"functional": "pbesol"}, "run_in": "PBEsol", "as_run": ["Our DFT code calculated the response to a field by perturbation theory in PBEsol, on the structure from r²SCAN+rVV10."], "by_quantity": ["birefringence: PBEsol, on the structure from r²SCAN+rVV10, of the electrons alone, at long wavelengths; in size", "electronic permittivity: PBEsol, on the structure from r²SCAN+rVV10", "refractive index: PBEsol, on the structure from r²SCAN+rVV10, of the electrons alone, at long wavelengths"], "in_general": "Perturbation theory in the chosen functional, with no U, gives the electrons' response to a uniform field, with local fields and exchange and correlation. The structure and magnetic order stay the ground state's, so a difference between functionals is the electrons' alone. Against about 20 crystals' measurements, the mean permittivity in PBEsol was typically 10% high, in r²SCAN 4% high and in HSE06 2% off, more at narrow gaps. Our DFT code, or in a repeat VASP, gives the permittivity and the Born charges, and our own scripts impose the crystal's symmetry and the charges' sum rule, and take square roots for the indices."}, "notes": ["Our DFT code calculated the response to a field by perturbation theory in PBEsol, on the structure from r²SCAN+rVV10."], "structure": {"cell": {"a": 4.317, "c": 7.041}, "sites": [["Cd", "2b", "1/3", "2/3", 0], ["Se", "2b", "1/3", "2/3", 0.3759]], "relaxed_in": "r²SCAN+rVV10", "starting_structure": "a measured one from the Crystallography Open Database"}, "values": {"electronic_permittivity_in_PBEsol": 7.94, "refractive_index_in_PBEsol": 2.817, "birefringence_in_PBEsol": 0.009}, "notes_on_the_results": {"notes": ["Electronic permittivity ε∞, with the ions held: 7.92 in the plane of a and b and 7.97 along c, with a mean of 7.94. Well below the gap and above the vibrations, the mean gives a refractive index of 2.817, and the birefringence is 0.009, with the higher index for a field along c.", "Born charges in e, as means over directions: Cd +2.21, Se −2.21."]}, "run_times": {"this_calculation": ["Our DFT code, PBEsol single point (4 atoms, 245 k-points): 6 s on 4 vCPUs (Intel Xeon).", "Our DFT code, PBEsol DFPT permittivity and Born charges with their ground state (4 atoms, 245 k-points, 3,240-point non-uniform k-mesh for the field's response in a reduced basis): 3.0 min on 4 vCPUs (Intel Xeon).", "Together these used 12 vCPU-minutes."]}}